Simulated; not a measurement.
{"formula": "Hf3RhCu2Al3", "space_group": "P-62m", "property": "relaxed structure and formation energy", "method": {"name": "r²SCAN", "program": "dft", "known_error": "On alloys and other crystals with few anions or none in our tests, it missed measured formation enthalpies by 0.05 eV per atom and volumes by 1.5% on average. Its competing phases and elements may have used any of our builds. Put on one zero, their energies agreed within 0.13 meV per atom in nine of ten, but about one magnetic run in fifty ended in another state."}, "notes": ["A learned potential took the relaxation's first steps, and DFT finished it. No distortion of lower symmetry was looked for, except any that an order of spins or orbitals brings, so the crystal may be unstable against one.", "The values with spin–orbit coupling rest on a further run, with no atom moved. All the others leave it out.", "The hull is built from a list of measured and predicted phases of these elements, in the same method. Most of those were relaxed by a learned potential and then loosely by DFT, which in a few left the potential's cell as it was.", "In our tests the cohesive energies of 22 transition metals missed by 0.4 eV per atom on average, and a compound carries its elements' errors in proportion.", "The states at the Fermi level are averaged over about 0.1 eV.", "The formation energy is relative to hcp Hf, fcc Rh, fcc Cu and fcc Al.", "Our list of phases has no other structure of this formula, so none was compared."], "structure": {"cell": {"a": 6.478, "c": 4.05}, "sites": [["Hf", "3f", 0.4208, 0, 0], ["Rh", "1a", 0, 0, 0], ["Cu", "2d", "1/3", "2/3", 0.5], ["Al", "3g", 0.7533, 0, 0.5]], "relaxed_in": "r²SCAN", "before_relaxation": {"source": "a calculated one from the Open Quantum Materials Database", "space_group": "P-62m", "cell": {"a": 6.508, "c": 4.061}, "sites": [["Hf", "3f", 0.42, 0, 0], ["Rh", "1a", 0, 0, 0], ["Cu", "2d", "1/3", "2/3", 0.5], ["Al", "3g", 0.7519, 0, 0.5]]}}, "values": {"formation_energy_eV_per_atom": -0.618, "energy_above_hull_meV_per_atom": 0, "cohesive_energy_eV_per_atom": 5.41, "band_gap_eV": 0.0, "states_at_fermi_level_per_eV_per_atom": 0.58, "unenhanced_sommerfeld_coefficient_mJ_per_K2_per_mol_of_atoms": 1.36, "density_g_per_cm3": 9.55, "volume_Å3_per_atom": 16.35, "magnetic_order": "none", "formation_energy_with_spin_orbit_eV_per_atom": -0.618, "band_gap_with_spin_orbit_eV": 0.0, "states_at_fermi_level_with_spin_orbit_per_eV_per_atom": 0.58, "dimensions_of_bonding": 3, "is_polar": false, "nearest_neighbours_Å": {"Cu–Al": 2.49, "Rh–Al": 2.58, "Hf–Rh": 2.73}, "neighbours": {"Hf": "1 Rh at 2.73 Å, 4 Cu at 2.80 Å, 6 Al (2 at 2.96 and 4 at 3.12 Å) and 4 Hf at 3.36 Å", "Rh": "6 Al at 2.58 Å and 3 Hf at 2.73 Å", "Cu": "3 Al at 2.49 Å and 6 Hf at 2.80 Å", "Al": "2 Cu at 2.49 Å, 2 Rh at 2.58 Å, 2 Al at 2.77 Å and 6 Hf (2 at 2.96 and 4 at 3.12 Å)"}, "shortest_distances_of_other_pairs_Å": {"Cu–Cu": 3.74}, "lowest_mixture_of_other_formulas": [{"formula": "HfCuAl", "space_group": "P-62m", "share_of_atoms": 0.667, "formation_energy_eV_per_atom": -0.441, "structure_is_from": "Alexandria"}, {"formula": "HfRhAl", "space_group": "Pnma", "share_of_atoms": 0.333, "formation_energy_eV_per_atom": -0.913, "structure_is_from": "our own calculations"}], "energy_above_that_mixture_meV_per_atom": -19}, "notes_on_the_results": {"notes": ["The relaxed crystal is itself among the listed phases, one from OQMD.", "No lower state came from starting with parallel or opposed spins."]}, "run_times": {"relaxation_and_ground_state": ["The learned potential PET-MAD, first guess at the structure, which DFT may not use (9 atoms): 12 s on 4 vCPUs (AMD EPYC).", "r²SCAN single point, 8 runs (9 atoms): from 16 s (324 k-points, light settings) to 42 s (324 k-points, spin-polarised, light settings) on 4 vCPUs (AMD EPYC), summing to 3.4 min.", "r²SCAN single point, 4 runs (18 atoms, spin-polarised, light settings): from 15 s to 30 s (both of those: 180 k-points) on 16 vCPUs (AMD EPYC), summing to 96 s.", "r²SCAN relaxation (9 atoms, 360 k-points, 5 steps): 29 s on 4 vCPUs (AMD EPYC).", "r²SCAN single point with band energies (9 atoms, 360 k-points, bands at 134 k-points): 40 s on 4 vCPUs (AMD EPYC).", "r²SCAN single point with density of states (9 atoms, 175 k-points, 1,400-point k-mesh for the density of states): 26 s on 4 vCPUs (AMD EPYC).", "r²SCAN+SOC single point with density of states (9 atoms, 175 k-points, 1,400-point k-mesh for the density of states): 28 s on 16 vCPUs (AMD EPYC).", "Together these used 54 vCPU-minutes."]}}